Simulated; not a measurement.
{"formula": "La3Al2Si2", "space_group": "C2/m", "property": "electric field gradients and quadrupole couplings", "method": {"name": "r²SCAN", "program": "dft", "known_error": "In our tests on 74 crystals, 83 quadrupole couplings of various elements lay typically 10% from the measured ones, and within 25% four times in five, though small ones can be far off."}, "notes": ["The gradients are for atoms at rest. Vzz is the tensor's principal value of largest size. A coupling is the size of eQVzz/h, for the isotope's tabulated quadrupole moment Q (Stone, IAEA, INDC(NDS)-0833, 2021). A site's number counts its element's sites in the structure's order."], "caution": "Some of these results are doubtful; see the notes after them.", "values": {"sites": {"La1": {"Vzz_1e21_V_per_m2": 3.52, "asymmetry": 0.9, "isotope": "139La", "quadrupole_coupling_size_MHz": 17.6, "highest_NQR_line_MHz": 3.43}, "La2": {"Vzz_1e21_V_per_m2": 10.8, "asymmetry": 0.94, "isotope": "139La", "quadrupole_coupling_size_MHz": 53.9, "highest_NQR_line_MHz": 10.4}, "Al": {"Vzz_1e21_V_per_m2": 0.35, "asymmetry": 0.7, "Vzz_axis": "at 62° to its shortest bond (to Si)", "isotope": "27Al", "quadrupole_coupling_size_MHz": 1.26, "highest_NQR_line_MHz": 0.35}, "Si": {"Vzz_1e21_V_per_m2": 2.77, "asymmetry": 0.86}}}, "structure": {"cell": {"a": 11.334, "b": 4.575, "c": 7.241, "beta": 110.1}, "sites": [["La", "2a", 0, 0, 0], ["La", "4i", 0.1757, 0, 0.5978], ["Al", "4i", 0.2959, 0, 0.0843], ["Si", "4i", 0.4873, 0, 0.6649]], "relaxed_in": "r²SCAN", "starting_structure": "a calculated one from the Alexandria database"}, "ground_state": {"method": "r²SCAN", "program": "dft", "energy_above_hull_meV_per_atom": 62, "magnetic_order": "none"}, "notes_on_the_results": {"notes": ["By Löwdin's projections, Al's p orbital along the axis of Vzz holds 0.82 electrons, and the two across it 0.75 each on average. These counts move charge from anions to cations, so they compare only between sites with like neighbours, and to about 0.03 electron. In our tests an imbalance of under 0.2 electron followed the gradient poorly.", "At La1, La2 and Si, a coarser mesh of k-points may change the gradient by up to a quarter, or by 0.04 × 10²¹ V/m² where it is small.", "Where the asymmetry is near 1, Vzz's sign and axis say little.", "The remaining notes are on the crystal's structure and ground state.", "The crystal lies 62 meV per atom above another structure of this formula, one built by analogy with a form of Ba₃Al₂Si₂, in space group Immm."]}, "run_times": {"this_property": ["r²SCAN single point with electric field gradients, 2 runs (7 atoms): 8 s (1,323 k-points) and 14 s (2,304 k-points) on 16 vCPUs (AMD EPYC).", "r²SCAN single point (7 atoms, 525 k-points): 11 s on 16 vCPUs (Intel Xeon).", "Together these used 8.8 vCPU-minutes."]}}